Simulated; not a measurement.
{"material": "amorphous Al₆₀La₄₀ oxynitride with 44% N", "family": "silicate glasses and oxynitrides", "design": {"base": "Al", "second": "La", "second_percent": 40, "third": null, "third_percent": 0, "fourth": null, "fourth_percent": 0, "nitrogen": 44}, "nominal_atomic_percent": {"Al": 26.91, "La": 17.94, "N": 24.26, "O": 30.88}, "method": "One cell of this glass, which learned potentials quenched from the melt and DFT then relaxed. One cell's values scatter about the glass's. Springs kept the hot anions from pairing. So fast a quench leaves more disorder than a real glass has, and the composition may really crystallise or unmix. VASP then calculated the cells in r²SCAN+rVV10 at one k-point, without spin. A learned potential proposes how the ions follow a strain or a field, and directions in which it slides are pinned. That can leave one cell's modulus a fifth too high. The moduli are Voigt's averages, an upper bound. Neighbours are counted within 1.32 times the cation's usual distance to its three nearest anions, and their means are over the cations. The mean bond length averages each kind of bond's median. The formation energy is from the elements' crystals and molecules, with no correction. The electrons' responses are plain r²SCAN's. The spectrum is of independent electrons on a finer mesh, with the empty bands raised by HSE06's shift. Tauc's line is fitted where α is 30,000 to 200,000 per cm, and no gap is given where it ends well below the cells' lowest transitions. The index is at 633 nm, from ε∞ in a finite field, with that spectrum's dispersion.", "check_against_measurements": {"summary": "Against measurements on dense films and bulk glasses of oxides and oxynitrides, this method's mean error, and its root-mean-square error in a change, were: density 1% low and 5% (45 cases); Young's modulus 18% low and 21% (29 cases); index 1% high and 3% (34 cases); dielectric constant κ 3% low and 37% (76 cases); Tauc gap 13% low and 23% (31 cases, and 1 with no value). Over amorphous materials of all sorts, they were 1% high and 2% for 50 bond lengths, and 1% high and 13% for 53 coordination numbers. No formation energy or thermal conductivity was compared.", "properties": {"density": {"bar": "met", "least_change_taken_as_resolved": "12%"}, "Young's modulus": {"bar": "missed, with an error in a change of 21% (23% among films), against a bar of 11% and 64% for predicting no change", "least_change_taken_as_resolved": "26%"}, "refractive index": {"bar": "missed, with an error in a change of 4.1% among films, against a bar of 3.5% and 19% for predicting no change", "least_change_taken_as_resolved": "7%"}, "dielectric constant κ": {"bar": "missed, with an error in a change of 37% (45% among films), against a bar of 15% and 90% for predicting no change", "least_change_taken_as_resolved": "57%"}, "Tauc gap": {"bar": "missed, with an error in a change of 23%, against a bar of 9% and 39% for predicting no change", "least_change_taken_as_resolved": "26%"}, "mean bond length": {"bar": "missed, with an error in a change of 2.7% among films, against a bar of 2% and 22% for predicting no change", "least_change_taken_as_resolved": "4%"}, "mean coordination number": {"bar": "missed, with an error in a change of 13% (15% among films), against a bar of 10% and 69% for predicting no change", "least_change_taken_as_resolved": "17%"}}}, "known_limit": "In the comparison with measurements, five of nine films with much La or Zr had a calculated κ of 1.6 to 1.8 times the measured one, though two of LaLuO₃ had a third too little. So a rise in κ that comes from adding either may not be real.", "atoms_in_the_cell": {"Al": 26, "La": 18, "N": 24, "O": 30}, "density_g_per_cm3": 4.808, "youngs_modulus_gpa": 106.35, "mean_coordination": 4.977, "mean_bond_length_angstrom": 2.19, "formation_energy_ev_per_atom": -2.513, "bulk_modulus_gpa": 94.657, "shear_modulus_gpa": 40.507, "failures": [], "structure_from_the_learned_potential": {"cubic_cell_side_angstrom": 11.16, "positions_angstrom": {"Al": [[4.295, 1.798, 9.628], [0.675, 5.762, 2.586], [6.73, 9.341, 0.845], [6.466, 0.451, 9.563], [10.763, 8.94, 8.58], [9.388, 0.422, 3.031], [10.379, 10.184, 5.594], [8.859, 2.487, 8.959], [5.408, 4.927, 8.081], [2.175, 10.566, 10.015], [6.244, 0.882, 1.167], [9.651, 2.237, 5.636], [3.426, 10.564, 1.826], [2.952, 9.698, 4.872], [9.478, 7.613, 0.502], [10.719, 5.867, 8.397], [10.741, 2.732, 3.303], [8.287, 8.707, 3.225], [8.315, 4.571, 6.929], [8.054, 0.352, 6.905], [10.875, 4.796, 5.378], [4.228, 2.531, 2.613], [3.559, 5.24, 1.311], [7.814, 2.389, 2.499], [7.94, 5.629, 9.502], [4.542, 6.962, 6.368]], "La": [[9.214, 10.739, 10.785], [7.992, 7.889, 6.443], [10.0, 4.325, 0.341], [6.039, 0.067, 4.228], [0.581, 1.291, 8.122], [1.47, 7.504, 10.726], [4.636, 9.856, 7.421], [0.663, 9.342, 2.583], [7.05, 5.106, 4.015], [2.067, 1.396, 4.745], [2.339, 4.271, 8.534], [1.055, 7.619, 6.209], [1.634, 1.835, 0.904], [4.782, 7.718, 2.964], [2.858, 5.029, 4.832], [5.048, 2.443, 6.51], [6.128, 4.036, 0.224], [5.077, 7.649, 9.919]], "N": [[9.531, 9.949, 3.923], [3.007, 9.303, 3.104], [10.146, 8.823, 6.835], [3.34, 8.263, 5.912], [8.934, 5.956, 8.025], [9.856, 0.575, 6.425], [0.31, 3.916, 2.121], [8.48, 8.872, 1.389], [3.117, 1.092, 2.503], [6.943, 10.049, 10.317], [5.993, 2.124, 2.574], [0.609, 6.075, 4.411], [0.139, 3.008, 5.05], [9.006, 2.119, 3.856], [3.77, 5.562, 7.287], [3.953, 11.153, 5.491], [8.157, 0.747, 1.586], [11.091, 7.015, 1.354], [6.52, 4.421, 6.682], [5.761, 1.658, 10.769], [0.59, 10.391, 9.031], [1.935, 10.22, 0.674], [2.548, 1.307, 9.827], [6.15, 5.663, 9.569]], "O": [[5.691, 7.944, 0.87], [5.328, 10.538, 1.559], [8.655, 6.21, 10.996], [0.32, 5.09, 9.794], [2.507, 5.953, 2.501], [4.59, 3.41, 8.852], [6.586, 9.175, 3.58], [9.087, 4.806, 5.353], [5.026, 6.234, 4.799], [3.863, 3.091, 4.281], [7.029, 1.41, 5.923], [8.17, 3.81, 9.848], [3.294, 6.041, 10.905], [9.221, 3.042, 7.305], [7.109, 10.048, 6.707], [10.265, 1.991, 9.894], [1.073, 10.045, 5.084], [0.442, 5.19, 7.003], [3.299, 9.267, 9.428], [0.552, 7.383, 8.545], [5.159, 0.782, 8.373], [7.958, 0.964, 8.674], [5.755, 7.719, 7.403], [8.005, 4.006, 1.821], [10.022, 8.544, 10.195], [11.12, 0.972, 2.668], [2.49, 2.596, 6.875], [3.571, 3.481, 1.194], [5.189, 5.411, 2.023], [8.071, 7.133, 4.083]]}}, "structure_relaxed_by_dft": {"cubic_cell_side_angstrom": 11.154, "positions_angstrom": {"Al": [[4.312, 1.802, 9.629], [0.708, 5.764, 2.595], [6.688, 9.326, 0.865], [6.461, 0.434, 9.554], [10.772, 8.936, 8.574], [9.37, 0.414, 3.038], [10.363, 10.172, 5.592], [8.864, 2.481, 8.967], [5.419, 4.935, 8.087], [2.186, 10.578, 9.977], [6.261, 0.89, 1.161], [9.647, 2.246, 5.63], [3.427, 10.565, 1.8], [2.932, 9.699, 4.88], [9.479, 7.619, 0.525], [10.735, 5.851, 8.389], [10.733, 2.734, 3.294], [8.256, 8.7, 3.233], [8.312, 4.555, 6.937], [8.043, 0.353, 6.905], [10.85, 4.794, 5.376], [4.23, 2.552, 2.574], [3.562, 5.236, 1.309], [7.821, 2.38, 2.499], [7.96, 5.639, 9.497], [4.539, 6.933, 6.358]], "La": [[9.188, 10.731, 10.778], [7.993, 7.859, 6.448], [9.998, 4.331, 0.357], [5.956, 0.08, 4.18], [0.577, 1.291, 8.088], [1.462, 7.507, 10.739], [4.683, 9.847, 7.388], [0.649, 9.354, 2.578], [7.022, 5.081, 4.001], [2.071, 1.398, 4.702], [2.365, 4.281, 8.601], [1.062, 7.609, 6.208], [1.616, 1.838, 0.873], [4.713, 7.673, 3.026], [2.778, 4.918, 4.998], [5.027, 2.446, 6.519], [6.143, 4.034, 0.219], [5.047, 7.636, 9.923]], "N": [[9.521, 9.933, 3.922], [3.0, 9.34, 3.103], [10.157, 8.808, 6.832], [3.361, 8.238, 5.856], [8.95, 5.95, 8.012], [9.844, 0.578, 6.415], [0.351, 3.905, 2.119], [8.445, 8.852, 1.396], [3.121, 1.104, 2.479], [6.923, 10.019, 10.314], [6.0, 2.15, 2.55], [0.605, 6.065, 4.418], [0.142, 3.013, 5.041], [9.006, 2.11, 3.857], [3.774, 5.58, 7.34], [3.905, 0.018, 5.515], [8.149, 0.737, 1.595], [11.088, 7.023, 1.37], [6.522, 4.413, 6.692], [5.773, 1.652, 10.758], [0.599, 10.404, 8.993], [1.941, 10.211, 0.641], [2.55, 1.332, 9.786], [6.169, 5.677, 9.568]], "O": [[5.593, 7.97, 0.902], [5.329, 10.559, 1.561], [8.673, 6.219, 10.99], [0.327, 5.061, 9.787], [2.523, 5.975, 2.491], [4.616, 3.414, 8.869], [6.553, 9.184, 3.581], [9.073, 4.778, 5.355], [5.003, 6.153, 4.814], [3.874, 3.107, 4.236], [6.985, 1.365, 5.907], [8.184, 3.819, 9.845], [3.278, 6.023, 10.885], [9.221, 3.029, 7.311], [7.134, 10.017, 6.762], [10.267, 1.979, 9.916], [1.067, 10.048, 5.089], [0.466, 5.182, 6.989], [3.311, 9.297, 9.373], [0.559, 7.373, 8.55], [5.159, 0.78, 8.37], [7.96, 0.962, 8.681], [5.751, 7.697, 7.377], [8.023, 3.99, 1.815], [10.065, 8.559, 10.22], [11.103, 0.97, 2.644], [2.538, 2.745, 6.771], [3.576, 3.479, 1.146], [5.201, 5.394, 2.005], [8.034, 7.128, 4.086]]}}, "run_times": ["melt and quench on the learned potential PET-MAD-S 1.6 (with VASP's single points, to correct its pressure), 6 runs (96 to 98 atoms): 2,959 to 7,155 s each on 4 vCPUs (AMD EPYC, Intel Xeon).", "r²SCAN+rVV10 relaxation in VASP, 6 runs (96 to 98 atoms): 508 to 1,151 s each on 16 vCPUs (AMD EPYC, Intel Xeon).", "r²SCAN response to a field in VASP, 4 runs (96 to 98 atoms): 2,121 to 3,427 s each on 16 vCPUs (AMD EPYC).", "r²SCAN+rVV10 force constants in VASP, 4 runs (96 to 98 atoms): 994 to 1,428 s each on 16 vCPUs (AMD EPYC).", "r²SCAN+rVV10 elastic constants in VASP, 6 runs (96 to 98 atoms): 945 to 1,803 s each on 16 vCPUs (AMD EPYC, Intel Xeon).", "HSE06 levels in VASP, 4 runs (96 to 98 atoms): 234 to 393 s each on 16 vCPUs (AMD EPYC, Intel Xeon).", "r²SCAN optical spectrum in VASP, 4 runs (96 to 98 atoms): 562 to 1,190 s each on 16 vCPUs (AMD EPYC, Intel Xeon)."]}